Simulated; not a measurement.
{"material": "Pb(111) on Al-ended AlB₂(10−14) (aluminium diboride structure)", "family": "metal films on borides", "design": {"metal": "Pb(111)", "substrate": "AlB2(10-14):Al"}, "interface": "Pb(111) on Al-ended AlB₂(10−14) (aluminium diboride structure)", "metal_structure": "fcc", "model": "A clean film on a clean face, at 0 K. It is strained to a common cell with at least six of its atoms to a layer, and never to a smaller one or a multiple of that, even where the two lattices match, so it usually meets the face at many different sites. The work of adhesion is the work to part them, or twice the metal's surface energy if that is less. The contact angle follows from it by the Young–Dupré equation.", "method": "r²SCAN+rVV10 with PAW at 450 eV, in the DFT code. The learned potential PET-MAD searched for the face's reconstruction and the film's placing, and DFT relaxed the lowest that it found, with the ceramic's lower half held and the film's outer layers rigid. There is no dipole correction. Each material's crystal and surface energy, and an insulator's band edges, were calculated once beforehand, and aren't among this design's timed runs.", "check_against_measurements": {"summary": "The work of adhesion was compared with published wetting, mostly read at second hand (Samsonov 1973, Passerone 2006 and 2007, and others). Nearly all is of liquid drops, whose works were divided by 0.78, the median ratio of the liquids' measured tensions to the calculated surface energies. On 18 pairs, changes were 1.21 J/m² off, against 1.36 for predicting none. All 18 were calculated to wet fully, though 13 were measured at over 90°, perhaps on oxidised faces. Each value is then twice the metal's surface energy, whatever the substrate. With one disputed pair, Cu on TiB₂, the method is no better than predicting no change. The height is unchecked. Those pairs are all on TiB₂, ZrB₂ and HfB₂, so the other borides are unchecked, as are films of Sb, Bi and compounds.", "properties": {"work of adhesion": {"bar": "missed, with an error in a change of 1.21 J/m² where at most 0.45 was allowed, and 55% of signs right where 80% were needed", "least_change_taken_as_resolved": "1.3 J/m²"}}}, "warnings": ["This face's ending names its highest atoms, or an ionic crystal's highest cation, which needn't make up its whole outer plane."], "work_of_adhesion_J_per_m2": 0.93, "work_to_part_J_per_m2": 1.13, "work_to_part_before_sides_relax_J_per_m2": 1.39, "work_to_part_by_PET_MAD_J_per_m2": 1.01, "given_back_as_sides_relax_J_per_m2": {"film": 0.19, "ceramic": 0.07}, "contact_angle_degrees": 0, "metal_surface_energy_J_per_m2": 0.47, "ceramic_surface_energy_mean_of_both_faces_J_per_m2": 1.82, "first_layer_above_highest_ceramic_atom_angstrom": 2.04, "first_layer_to_nearest_ceramic_atom": {"Pb–B": {"least_angstrom": 2.51, "mean_angstrom": 3.38, "film_atoms": 6, "film_atoms_near_the_least": 3, "near_means_within_angstrom": 0.35}, "Pb–Al": {"least_angstrom": 2.88, "mean_angstrom": 3.22, "film_atoms": 6, "film_atoms_near_the_least": 4, "near_means_within_angstrom": 0.35}}, "in_the_top_angstrom_of_a_cell_of_the_bare_face": "2 Al and 2 B", "area_angstrom2": 65.1, "film_principal_strains": [0.0343, -0.0132], "angle_as_laid_between_film_shortest_in_plane_bond_and_face_shortest_repeat_degrees": 31.2, "k_mesh": [4, 3, 1], "crystals": ["AlB₂ is indexed in P6/mmm, with a = 2.994 Å, c = 3.259 Å, as DFT relaxed it. It started from the Materials Project's entry mp-944, which PET-MAD relaxed first."], "structure_relaxed_by_PET_MAD": {"cell_angstrom": [[-2.888, 5.244, 0.0], [-9.521, -5.244, 0.0], [0.0, 0.0, 29.883]], "elements": ["B", "B", "B", "B", "Al", "Al", "B", "B", "B", "B", "Al", "Al", "B", "B", "B", "B", "Al", "Al", "B", "B", "B", "B", "Al", "Al", "B", "B", "B", "B", "Al", "Al", "B", "B", "B", "B", "Al", "Al", "B", "B", "B", "B", "Al", "Al", "B", "B", "B", "B", "Al", "Al", "B", "B", "B", "B", "Al", "Al", "B", "B", "B", "B", "Al", "Al", "B", "B", "B", "B", "Al", "Al", "Pb", "Pb", "Pb", "Pb", "Pb", "Pb", "Pb", "Pb", "Pb", "Pb", "Pb", "Pb", "Pb", "Pb", "Pb", "Pb", "Pb", "Pb", "Pb", "Pb", "Pb", "Pb", "Pb", "Pb"], "positions_angstrom": [[-1.858, -1.02, 5.5], [-3.302, 1.602, 5.5], [-1.92, 0.654, 5.593], [-3.365, 3.276, 5.593], [-5.26, -2.896, 5.824], [-6.704, -0.274, 5.824], [-9.939, -3.764, 6.111], [-11.383, -1.142, 6.111], [-8.533, -4.698, 6.35], [-9.977, -2.076, 6.35], [-3.795, -0.379, 6.282], [-5.239, 2.244, 6.282], [-7.052, -3.884, 6.819], [-8.496, -1.261, 6.819], [-7.072, -2.186, 7.11], [-8.516, 0.436, 7.11], [-0.805, -0.442, 7.319], [-2.249, 2.18, 7.319], [-5.606, -1.379, 7.637], [-7.05, 1.243, 7.637], [-7.058, 2.947, 7.9], [-5.614, 0.325, 7.9], [-8.89, -3.187, 8.029], [-10.334, -0.565, 8.029], [-5.61, 3.745, 8.394], [-4.166, 1.123, 8.394], [-2.738, 0.2, 8.673], [-4.182, 2.823, 8.673], [-6.044, -3.329, 8.899], [-7.489, -0.707, 8.899], [-1.284, 1.002, 9.158], [-2.728, 3.624, 9.158], [-9.361, -5.156, 9.417], [-10.805, -2.534, 9.417], [-4.611, -0.828, 9.68], [-6.054, 1.796, 9.682], [-7.92, -4.361, 9.928], [-9.364, -1.739, 9.928], [-7.924, -2.656, 10.176], [-9.364, -0.031, 10.152], [-4.627, 4.296, 10.456], [-3.182, 1.673, 10.455], [-6.493, -1.866, 10.718], [-7.937, 0.756, 10.697], [-5.073, -2.793, 11.03], [-6.516, -0.169, 11.027], [-9.831, -3.695, 11.241], [-11.28, -1.074, 11.239], [-6.501, 3.256, 11.528], [-5.058, 0.641, 11.523], [-3.607, -0.272, 11.751], [-5.054, 2.349, 11.775], [-9.847, 1.401, 12.116], [-8.428, -1.174, 12.109], [-2.156, 0.531, 12.227], [-3.588, 3.162, 12.222], [-3.599, 4.869, 12.488], [-2.15, 2.24, 12.485], [-5.441, -1.279, 12.79], [-6.95, 1.302, 12.771], [-11.678, 0.421, 13.002], [-10.229, -2.205, 12.994], [-8.807, -3.126, 13.163], [-10.262, -0.51, 13.157], [-2.427, -1.341, 13.579], [-3.882, 1.314, 13.571], [-15.961, 3.264, 15.983], [-12.976, 1.453, 15.35], [-19.208, 1.47, 15.606], [-16.291, -0.345, 15.962], [-22.198, -0.235, 15.599], [-19.446, -2.127, 14.99], [-14.207, 0.022, 18.652], [-13.975, 3.51, 18.648], [-17.507, -1.886, 18.677], [-17.285, 1.787, 18.669], [-20.586, -3.551, 18.41], [-20.381, -0.051, 18.622], [-15.277, 1.873, 21.522], [-12.246, 0.125, 21.522], [-18.451, 0.125, 21.522], [-15.42, -1.623, 21.522], [-21.625, -1.623, 21.522], [-18.594, -3.371, 21.522], [-16.24, 3.621, 24.382], [-13.209, 1.873, 24.382], [-19.414, 1.873, 24.382], [-16.383, 0.125, 24.382], [-22.588, 0.125, 24.382], [-19.557, -1.623, 24.382]]}, "structure_relaxed_by_DFT": {"cell_angstrom": [[-2.888, 5.244, 0.0], [-9.521, -5.244, 0.0], [0.0, 0.0, 29.883]], "elements": ["B", "B", "B", "B", "Al", "Al", "B", "B", "B", "B", "Al", "Al", "B", "B", "B", "B", "Al", "Al", "B", "B", "B", "B", "Al", "Al", "B", "B", "B", "B", "Al", "Al", "B", "B", "B", "B", "Al", "Al", "B", "B", "B", "B", "Al", "Al", "B", "B", "B", "B", "Al", "Al", "B", "B", "B", "B", "Al", "Al", "B", "B", "B", "B", "Al", "Al", "B", "B", "B", "B", "Al", "Al", "Pb", "Pb", "Pb", "Pb", "Pb", "Pb", "Pb", "Pb", "Pb", "Pb", "Pb", "Pb", "Pb", "Pb", "Pb", "Pb", "Pb", "Pb", "Pb", "Pb", "Pb", "Pb", "Pb", "Pb"], "positions_angstrom": [[-1.858, -1.02, 5.5], [-3.302, 1.602, 5.5], [-1.92, 0.654, 5.593], [-3.365, 3.276, 5.593], [-5.26, -2.896, 5.824], [-6.704, -0.274, 5.824], [-9.939, -3.764, 6.111], [-11.383, -1.142, 6.111], [-8.533, -4.698, 6.35], [-9.977, -2.076, 6.35], [-3.795, -0.379, 6.282], [-5.239, 2.244, 6.282], [-7.052, -3.884, 6.819], [-8.496, -1.261, 6.819], [-7.072, -2.186, 7.11], [-8.516, 0.436, 7.11], [-0.805, -0.442, 7.319], [-2.249, 2.18, 7.319], [-5.606, -1.379, 7.637], [-7.05, 1.243, 7.637], [-7.058, 2.947, 7.9], [-5.614, 0.325, 7.9], [-8.89, -3.187, 8.029], [-10.334, -0.565, 8.029], [-5.61, 3.745, 8.394], [-4.166, 1.123, 8.394], [-2.738, 0.2, 8.673], [-4.182, 2.823, 8.673], [-6.044, -3.329, 8.899], [-7.489, -0.707, 8.899], [-1.284, 1.002, 9.158], [-2.728, 3.624, 9.158], [-9.361, -5.156, 9.417], [-10.805, -2.534, 9.417], [-4.596, -0.822, 9.666], [-6.04, 1.801, 9.667], [-7.913, -4.356, 9.927], [-9.357, -1.737, 9.928], [-7.92, -2.653, 10.191], [-9.359, -0.027, 10.18], [-4.612, 4.297, 10.442], [-3.166, 1.674, 10.441], [-6.485, -1.862, 10.727], [-7.922, 0.763, 10.702], [-5.063, -2.788, 11.033], [-6.506, -0.168, 11.028], [-9.822, -3.699, 11.234], [-11.265, -1.076, 11.239], [-6.489, 3.261, 11.512], [-5.046, 0.64, 11.512], [-3.602, -0.273, 11.737], [-5.049, 2.346, 11.766], [-9.788, 1.415, 12.157], [-8.37, -1.158, 12.156], [-2.147, 0.527, 12.237], [-3.579, 3.157, 12.231], [-3.588, 4.864, 12.469], [-2.139, 2.237, 12.469], [-5.408, -1.266, 12.843], [-6.924, 1.309, 12.817], [-11.646, 0.423, 12.973], [-10.2, -2.199, 12.968], [-8.777, -3.126, 13.145], [-10.225, -0.504, 13.122], [-2.434, -1.349, 13.552], [-3.884, 1.306, 13.555], [-15.915, 3.289, 15.908], [-12.977, 1.484, 15.372], [-19.272, 1.371, 15.7], [-16.322, -0.386, 15.896], [-22.282, -0.299, 15.602], [-19.4, -2.127, 15.118], [-14.204, 0.066, 18.588], [-14.008, 3.538, 18.666], [-17.568, -1.804, 18.692], [-17.301, 1.868, 18.593], [-20.617, -3.494, 18.388], [-20.454, -0.009, 18.627], [-15.26, 1.847, 21.442], [-12.229, 0.099, 21.442], [-18.434, 0.099, 21.442], [-15.403, -1.649, 21.442], [-21.608, -1.649, 21.442], [-18.577, -3.397, 21.442], [-16.223, 3.595, 24.302], [-13.192, 1.847, 24.302], [-19.397, 1.847, 24.302], [-16.366, 0.099, 24.302], [-22.571, 0.099, 24.302], [-19.54, -1.649, 24.302]]}, "work_of_adhesion_is_capped": "The calculated work to part is larger than the metal's own work of cohesion, so the work of adhesion is the latter. The work to part is the interface's, and a margin of under about 0.1 J/m² doesn't settle which would break first.", "run_times": ["search of a film's placings with PET-MAD (90 atoms): 77 s on 16 vCPUs (AMD EPYC).", "r²SCAN+rVV10 relaxation of a slab, 5 runs (24 to 90 atoms): 45 to 380 s each on 16 vCPUs (AMD EPYC, Intel Xeon)."]}